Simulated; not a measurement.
{"formula": "La2Ir5Zn5", "space_group": "Pmmm", "property": "optical response and colour of a metal", "method": {"name": "r²SCAN", "program": "dft", "known_error": "In our tests on 21 metals, its reflectance near 633 nm missed the measured one by 4 percentage points in the median, but by 19 to 28 in copper, TiN and AuAl₂, and in an earlier test by 38 in VN."}, "notes": ["The spectrum is that of independent particles, without local fields or spin–orbit coupling. The free electrons' damping isn't calculated, but taken as 0.1 eV. The transitions between bands are smeared by 0.1 eV, and their lifetimes, which would smooth peaks and dips, are left out.", "A reflectance is a flat surface's at normal incidence, and the colour is that of its mirror reflection in daylight. They and ε are means over polarisations. The film is free-standing and has that mean ε, and the sunlight is AM1.5G. The sphere is far smaller than the wavelength, and a value for a range is a mean over photon energy.", "r²SCAN misplaces the f levels of La, so the transitions from or to them are unreliable.", "The lowest plasmon is taken as the first energy at which ε₁ rises through zero with an ε₂ under 2, or under 5 if that zero is sharp. The strongest peak of energy loss can lie far higher. Over 8 eV ε₁ often grazes zero, so the plasmon can be many eV wide, and another zero could have counted. Its energy hasn't been tested against measurement."], "structure": {"cell": {"a": 4.036, "b": 5.591, "c": 9.209}, "sites": [["La", "1a", 0, 0, 0], ["La", "1g", 0, 0.5, 0.5], ["Ir", "1d", 0.5, 0, 0.5], ["Ir", "4v", 0.5, 0.255, 0.2498], ["Zn", "1f", 0.5, 0.5, 0], ["Zn", "2q", 0, 0, 0.3312], ["Zn", "2r", 0, 0.5, 0.168]], "relaxed_in": "r²SCAN", "starting_structure": "a calculated one from the Alexandria database"}, "values": {"unscreened_plasma_energy_of_free_electrons_eV": 4.48, "least_unscreened_plasma_energy_over_polarisations_eV": 2.95, "polarisation_of_plasmon_and_onset": "along a", "lowest_plasmon_eV": 13.85, "interband_onset_eV": null, "reflectance_percent": {"450 nm": 51, "550 nm": 59, "633 nm": 63, "650 nm": 64}, "permittivity_at_633_nm": {"ε1": -8.4, "ε2": 19}, "interband_ε2": {"0.5 eV": 58, "0.75 eV": 41, "1 eV": 38, "1.25 eV": 33, "1.5 eV": 31, "2 eV": 18, "3 eV": 11, "5 eV": 7.1}, "plasmonic_quality_−ε1/ε2_at_633_nm": 0.44, "colour_CIELAB": {"L*": 81, "a*": 2, "b*": 8, "C*": 8}, "sunlight_absorbed_by_an_opaque_piece_percent": 37, "daylight_through_a_10_nm_film_percent": 28, "width_of_hyperbolic_range_eV": 0.0, "absorption_of_a_small_sphere_in_water_um2_per_um3": {"400 to 700 nm": 19, "700 to 1350 nm": 4.3}, "mean_interband_ε2_from_800_to_2500_nm": 38}, "ground_state": {"method": "r²SCAN", "program": "dft", "energy_above_hull_meV_per_atom": 26, "magnetic_order": "none"}, "notes_on_the_results": {"notes": ["The free electrons' plasma energy is 4.48 eV (6.2 along a, 3.0 along b and 3.6 along c). The plasmon is given for light polarised along a, where the crystal conducts best. That polarisation's ε₁ first rises through zero at 7.62 eV, but with an ε₂ of 3.3 that is too damped to count as a plasmon. With such a loss a zero counts only if its width is under a fifth of its energy, and this one's width is 3.06 eV. The lowest zero that is sharp, or has little loss, is the plasmon at 13.85 eV.", "For light polarised along a, the ε₂ of the transitions between bands is already over 1 at 0.3 eV, the lowest energy that is looked at, so no onset is given. A clear window, in which it stays under 1 just above the plasmon, is looked for only where the plasmon lies under 5 eV.", "At 633 nm, by axis, ε is −16 + 18i along a, −6.5 + 20i along b and −3.2 + 20i along c. Depending on the polarisation, it reflects 72% along a, 61% along b and 57% along c, a contrast of 15 points.", "The absorption of a small sphere of it in water has no strong, clear peak between 0.5 and 5 eV, but rises to 69 μm² per μm³ by 5 eV. The sphere's plasmon needs ε₁ near −3.5 and a small ε₂.", "From 3.93 eV to 4.96 eV, ε₁ is negative for one polarisation and positive for another, and that is the widest of several such stretches. But to count as hyperbolic it has to be larger in size than ε₂ in both, and no such range is 0.05 eV wide. Within that stretch it comes nearest at 4.32 eV, where ε is −1.5 + 8.5i along a, 1.5 + 8.1i along b and 0.00 + 9.7i along c."]}, "run_times": {"this_property": ["r²SCAN single point with independent-particle optics (12 atoms, 288 k-points, 144-point k-mesh for the optics, 198 bands, k·p interpolation between the k-points): 3.0 min on 4 vCPUs (AMD EPYC)."]}}